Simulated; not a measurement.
{"formula": "La5Ru2Ag", "space_group": "I4/mcm", "property": "Mössbauer parameters", "of": {"nucleus": "99Ru"}, "method": {"name": "r²SCAN", "program": "dft", "known_error": "In our tests its isomer shifts missed 11 measured ones by 0.06 mm/s on average, of a range of 1.9."}, "notes": ["The parameters are for atoms at rest. Velocities are for the γ ray of 89.4 keV. The coupling is eQVzz, for the excited level's tabulated quadrupole moment Q of +231 mb (Stone, IAEA, INDC(NDS)-0833, 2021).", "The isomer shift is against Ru metal, from the density at the nucleus by a straight line that is fitted to the measured shifts of 11 sites. Four of those are complex ions, which we calculated in salts of our own choice. We haven't compared this nucleus's calculated couplings with measured ones."], "structure": {"cell": {"a": 7.957, "c": 14.247}, "sites": [["La", "4c", 0, 0, 0], ["La", "16l", 0.1625, 0.6625, 0.1299], ["Ru", "8h", 0.3566, 0.8566, 0], ["Ag", "4a", 0, 0, 0.25]], "relaxed_in": "r²SCAN", "starting_structure": "a calculated one from the Alexandria database"}, "values": {"sites": {"Ru": {"isomer_shift_mm_per_s": 0.2, "quadrupole_coupling_mm_per_s": -0.25, "Vzz_1e21_V_per_m2": -3.28, "asymmetry": 0.4, "Vzz_axis": "at right angles to c"}}}, "ground_state": {"method": "r²SCAN", "program": "dft", "energy_above_hull_meV_per_atom": 19, "magnetic_order": "none"}, "notes_on_the_results": {"notes": ["By Löwdin's projections, Ru's d orbitals hold 7.51 electrons, and dxy + dx²−y² − (dxz + dyz)/2 − dz² is +0.07, with z along the axis of Vzz. These counts move charge from anions to cations, so they compare only between sites with like neighbours, and to about 0.03 electron. A positive imbalance makes Vzz more positive, but uneven p orbitals, which aren't counted, often outweigh it."]}, "run_times": {"this_property": ["r²SCAN single point with electric field gradients (16 atoms, 432 k-points): 22 s on 16 vCPUs (AMD EPYC).", "r²SCAN single point with electric field gradients (16 atoms, 200 k-points): 37 s on 4 vCPUs (AMD EPYC).", "r²SCAN single point (16 atoms, 200 k-points): 57 s on 4 vCPUs (AMD EPYC).", "Together these used 12 vCPU-minutes."]}}